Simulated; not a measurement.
{"formula": "Sc5GeTe5", "space_group": "C2/m", "property": "Bader charges", "method": {"name": "r²SCAN+rVV10, with Bader's analysis of the density", "program": "our DFT code", "known_error": "In our tests on over 100 crystals, our DFT code's and VASP's mean charges of an element differed by 0.01 e in the median, and by about 0.3 e at most, in perchlorates, where our DFT code's match a calculation with all the electrons."}, "notes": ["Sites are numbered by element in the order of the structure's list, and are given only where an element's atoms differ by 0.05 e or more.", "A Bader charge is not an oxidation state: in a salt it's usually smaller, and in an alloy it also counts how the atoms share the space.", "Our own script averages the atoms' charges, and gives any maximum of the density on a bond between two like atoms of a non-metal or metalloid to those atoms.", "Electrons between the atoms, as in an electride, count as an atom's unless the density has a maximum there.", "The values leave out spin–orbit coupling."], "values": {"mean_charges_e": {"Sc": 1.62, "Ge": -1.92, "Te": -1.24}, "charges_of_unlike_sites_e": {"Te1": -1.17, "Te2": -1.26, "Te3": -1.24}, "mean_basin_volumes_Å3": {"Sc": 11.9, "Ge": 33.3, "Te": 39.1}}, "structure": {"cell": {"a": 12.93, "b": 5.786, "c": 8.139, "beta": 108.67}, "sites": [["Sc", "2a", 0, 0, 0], ["Sc", "4i", 0.344, 0, 0.1586], ["Sc", "4i", 0.3452, 0, 0.6847], ["Ge", "2b", 0, 0.5, 0], ["Te", "2d", 0, 0.5, 0.5], ["Te", "4i", 0.1649, 0, 0.827], ["Te", "4i", 0.1718, 0, 0.3352]], "relaxed_in": "r²SCAN+rVV10", "starting_structure": "a calculated one from the Alexandria database"}, "ground_state": {"method": "r²SCAN+rVV10", "program": "our DFT code", "energy_above_hull_meV_per_atom": 17, "magnetic_order": "none"}, "run_times": {"this_property": ["Our DFT code, r²SCAN+rVV10 single point with Bader charges (11 atoms, 288 k-points): 18 s on 16 vCPUs (AMD EPYC)."]}}